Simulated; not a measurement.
{"formula": "LaIrGa6", "space_group": "P4/mmm", "property": "electric field gradients and quadrupole couplings", "method": {"name": "r²SCAN", "program": "dft", "known_error": "These runs use's own PAW data, which differ from the ground state's."}, "notes": ["The gradients are for atoms at rest. Vzz is the tensor's principal value of largest size. A coupling is the size of eQVzz/h, for the isotope's tabulated quadrupole moment Q (Stone, IAEA, INDC(NDS)-0833, 2021). A site's number counts its element's sites in the structure's order.", "Spin–orbit coupling is left out, which can move the gradients at and beside Ir. In our tests it moved some heavy elements' by next to nothing, and Bi's in Bi₂Se₃ by over half."], "caution": "Some of these results are doubtful; see the notes after them.", "values": {"sites": {"La": {"Vzz_1e21_V_per_m2": 7.42, "asymmetry": 0.0, "isotope": "139La", "quadrupole_coupling_size_MHz": 37.0, "highest_NQR_line_MHz": 7.92}, "Ir": {"Vzz_1e21_V_per_m2": 6.03, "asymmetry": 0.0, "Vzz_axis": "along c", "isotope": "191Ir", "quadrupole_coupling_size_MHz": 119, "highest_NQR_line_MHz": 59.5}, "Ga1": {"Vzz_1e21_V_per_m2": -2.01, "asymmetry": 0.0, "isotope": "69Ga", "quadrupole_coupling_size_MHz": 8.3, "highest_NQR_line_MHz": 4.15}, "Ga2": {"Vzz_1e21_V_per_m2": 8.52, "asymmetry": 0.28, "isotope": "69Ga", "quadrupole_coupling_size_MHz": 35.2, "highest_NQR_line_MHz": 17.8}}}, "structure": {"cell": {"a": 4.321, "c": 8.086}, "sites": [["La", "1a", 0, 0, 0], ["Ir", "1b", 0, 0, 0.5], ["Ga", "2h", 0.5, 0.5, 0.1499], ["Ga", "4i", 0, 0.5, 0.333]], "relaxed_in": "r²SCAN", "starting_structure": "a calculated one from the Open Quantum Materials Database"}, "ground_state": {"method": "r²SCAN", "program": "dft", "energy_above_hull_meV_per_atom": 3, "magnetic_order": "none"}, "notes_on_the_results": {"notes": ["By Löwdin's projections in the DFT code, Ir's d orbitals hold 8.20 electrons, and dxy + dx²−y² − (dxz + dyz)/2 − dz² is −0.02, with z along the axis of Vzz. These counts move charge from anions to cations, so they compare only between sites with like neighbours, and to about 0.03 electron. A positive imbalance makes Vzz more positive, but uneven p orbitals, which aren't counted, often outweigh it.", "The gradient at Ir is less sure than the known error says.", "At La, Ga1 and Ga2, a coarser mesh of k-points may change the gradient by up to a quarter, or by 0.04 × 10²¹ V/m² where it is small."]}, "run_times": {"this_property": ["r²SCAN single point with electric field gradients (8 atoms, 2,560 k-points): 56 s on 4 vCPUs (Intel Xeon).", "r²SCAN single point with electric field gradients on a coarser k-mesh as a check (8 atoms, 1,210 k-points): 97 s on 4 vCPUs (Intel Xeon).", "r²SCAN single point (8 atoms, 576 k-points): 21 s on 4 vCPUs (AMD EPYC).", "Together these used 12 vCPU-minutes."]}}